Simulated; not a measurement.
{"formula": "HfZrPtCu", "space_group": "Amm2", "property": "plasma frequency and Fermi velocity", "method": {"name": "r²SCAN", "program": "The DFT code and BoltzTraP2 26.3.1", "known_error": "In our tests on 28 metals, its plasma frequencies missed the measured ones by 13% in the median and were mostly too high, most of all in the magnets Fe and FeSn, at 1.7 and 2.6 times the measured."}, "notes": ["BoltzTraP2 interpolated the bands from 1120 irreducible k-points. The sums over the Fermi surface are at 300 K, without spin–orbit coupling. The plasma frequency is Drude's, unscreened. All electrons are taken to have one mean free path λ, which isn't calculated. Correlations that make electrons heavier are left out.", "These are the figures of the magnetic order that is given, and can change much with that order."], "caution": "The crystal's structure or ground state is in some doubt; see the notes after the results.", "structure": {"cell": {"a": 4.206, "b": 3.381, "c": 10.22}, "sites": [["Hf", "2a", 0, 0, 0], ["Zr", "2b", 0.5, 0, 0.2852], ["Pt", "2b", 0.5, 0, 0.5593], ["Cu", "2a", 0, 0, 0.7264]], "relaxed_in": "r²SCAN", "starting_structure": "a calculated one from the Alexandria database"}, "values": {"plasma_frequency_eV": 3.25, "rms_fermi_velocity_1e5_m_per_s": 3.21, "resistivity_times_mean_free_path_1e-16_ohm_m2": 16.4, "lowest_plasma_frequency_eV": 2.63, "highest_plasma_frequency_eV": 4.09, "resistivity_times_mean_free_path_along_best_axis_1e-16_ohm_m2": 11.1, "resistivity_times_mean_free_path_along_worst_axis_1e-16_ohm_m2": 21.8, "spin_polarisation_of_current_percent": 1}, "ground_state": {"method": "r²SCAN", "program": "dft", "energy_above_hull_meV_per_atom": 23, "magnetic_order": "ferromagnetic", "kind_of_order_is_decided_in_this_method": false}, "notes_on_the_results": {"notes": ["The plasma frequency is 4.09 eV along b, 2.82 along c and 2.63 along a, with a root mean square of 3.25.", "The resistivity times λ is 11.1 × 10⁻¹⁶ Ω m² along b, 21.2 along c and 21.8 along a, with a harmonic mean of 16.4.", "The mean plasma frequency is 2.30 eV for the majority spin and 2.29 eV for the minority spin, which add in squares. In these sums the two spins have 0.42 and 0.30 states per eV and atom, with root-mean-square velocities of 2.98 and 3.50 × 10⁵ m/s. With one relaxation time, the current's spin polarisation is 1%, in favour of the majority spin.", "The remaining notes are on the crystal's structure and ground state.", "The magnetic order is undecided, since the lowest states are too close to rank with confidence. DFT often gives a metal weak moments that the real one lacks, so this one's may not be real."]}, "run_times": {"this_property": ["r²SCAN single point with band energies, 6 runs (4 atoms, 3,000 k-points, spin-polarised): from 38 s (bands at 192 k-points) to 50 s (bands at 320 k-points) on 16 vCPUs (AMD EPYC), summing to 4.2 min.", "BoltzTraP2, band interpolation and Boltzmann transport, 3 runs (4 atoms, 8 bands): from 5 s (192 irreducible k-points) to 11 s (1,120 irreducible k-points) on 4 vCPUs (AMD EPYC), summing to 22 s.", "Together these used 68 vCPU-minutes."]}}